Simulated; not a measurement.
{"material": "amorphous SiO₂/largely crystalline HfO₂ with an oxide layer of 50% Pm and 50% Sm, at 10.9×10¹⁴ cations/cm²", "family": "thinner and thicker dipole layers between amorphous silica and largely crystalline hafnia", "design": {"dopant": "Pm", "codopant": "Sm", "share": 50, "cations": 12}, "added_cations_1e14_per_cm2": {"Pm": 5.44, "Sm": 5.44}, "method": "Learned potentials made this structure. NEP89 quenched the two films, and PET-MAD relaxed them, and then, with every mass set to 25 u, melted the middle of the stack at 5000 K, held it at 3200 K for 4.5 ps, cooled it to 1400 K in 9 ps and then to 100 K, and relaxed it. r²SCAN in our DFT code at 500 eV (PAW, Γ point, dipole correction) then relaxed it for up to 12 steps, towards 0.12 eV/Å. Atoms tagged 0 stayed where the potentials put them, and those tagged 2 moved as one body. The undoped stacks' and crystalline oxides' values were calculated beforehand in our DFT code, with the same PAW files. A threshold shift is the vacuum step of a blank, which is the same stack with a layer of HfO₂, less this stack's. The learned potential is poor for open 4f shells, so it melted La in place of Pm, and only the DFT relaxation tells the two apart. There Pm is trivalent, with its 4f electrons held in the core, so their levels are left out of the gap. The learned potential is poor for open 4f shells, so it melted Y in place of Sm, and only the DFT relaxation tells the two apart. There Sm is trivalent, with its 4f electrons held in the core, so their levels are left out of the gap. The blank's layer has as many cations as this one. What HSE06 adds to the blank is taken from a blank with eight. No cell was tested for whether bonds still join the silica to the hafnia.", "check_against_measurements": "At this dose the method failed its check. With La, Al and Y, mean shifts from the blank were 0.37 V off, where predicting no shift gives 0.29, though the three came out in the measured order. From the stack with no layer, which wasn't the check's zero, they were 0.20 V off. The measured values were interpolated or scaled from other doses, and the other elements and quantities are unchecked at this one. No measured shift was compared for Pm. No measured shift was compared for Sm.", "limits": "There is no silicon channel, gate metal or fixed charge, and the layer was put at the interface by hand. The potentials have no explicit long-range electrostatics. PET-MAD's energies favour large dipoles more than r²SCAN's do, so it probably exaggerates differences between layers. The slab's free faces can set its gap. The melt's height is fixed by an assumed volume for each oxide, which the added thickness mostly repeats.", "note": "This is one small glass. Its step scatters from glass to glass by 0.6 to 1.2 V, depending on the layer, so only the mean of many is a prediction. A state's shares are as our DFT code divides it among the atoms, and another division would give other shares.", "caution": "Some of these results are doubtful; see the notes after them.", "zero_of_the_shifts": "The blank only adds HfO₂ to HfO₂, which should shift nothing, yet its vacuum step lies 0.41 ± 0.05 V from that of the stack with no layer, for an unknown cause. So the zero of these shifts is unsure by about that much, and those from the blank were mostly more negative than the measured ones.", "threshold_shift_of_all_cells_V": {"mean": -0.766, "standard_error": 0.071, "cells": 128, "mean_from_the_stack_with_no_layer": -0.356}, "r2SCAN": {"vacuum_step_hafnia_less_silica_eV": -1.651, "slab_gap_eV": 3.807, "highest_filled_state_shares": {"O": 0.95, "Si": 0.01, "Hf": 0.0, "Sm": 0.03, "Pm": 0.01}, "lowest_empty_state_shares": {"O": 0.39, "Si": 0.0, "Hf": 0.61, "Sm": 0.0, "Pm": 0.0}, "threshold_shift_V": -0.332, "largest_force_left_eV_per_angstrom": 0.274, "dopants": {"Pm": {"effective_coordination_number": 5.5, "oxygen_bond_angstrom": 2.378, "share_of_its_oxygens_on_Si": 0.58, "share_of_its_oxygens_on_Hf": 0.45}, "Sm": {"effective_coordination_number": 5.04, "oxygen_bond_angstrom": 2.293, "share_of_its_oxygens_on_Si": 0.57, "share_of_its_oxygens_on_Hf": 0.4}}, "Si_O_Si_bridges": 37, "oxygens_on_one_Si": 22, "O_O_bonds": 0}, "structure_from_the_learned_potentials": {"cell_angstrom": [10.5, 10.5, 31.0], "elements": "O O O O Si O Si O O O O O Si O O Si Si Si O Si Si O O O Si O Si O O Si O O O Si O O O O O Si Si O O Si O O O O O Si Si O O O O O O Si Si O Si O O O Si Si O O Si O O Si O O Hf Hf O O O O O O O O O Hf Hf O Hf O Hf Hf Hf Hf O O Hf O Hf O O O O O O O O Hf Hf O Hf Hf Hf O O O Hf O O O O O O Hf O Hf O O O O O O Hf Hf O O O Hf O O O O Hf Hf Sm O O Pm O O O Pm Sm O O Sm Sm O Sm O Pm O O O O O O Pm O O Pm Sm O Pm", "tags": "101100001101111010111001000011101101111100010001011101000000111001010010112112121122211212111222212212111212222211222221211211111212212111122212111111111111111111111111111111", "positions_angstrom": [[3.808, 8.218, 10.422], [8.443, 6.073, 7.94], [0.922, 5.296, 16.184], [5.269, 10.154, 11.84], [9.724, 2.888, 8.421], [2.887, 0.908, 8.125], [4.263, 3.494, 7.093], [10.034, 6.24, 5.93], [0.778, 9.254, 10.228], [0.366, 2.283, 14.004], [4.219, 4.968, 6.426], [9.532, 6.436, 10.363], [3.48, 1.814, 9.374], [4.228, 5.596, 10.674], [3.594, 5.75, 15.756], [7.697, 0.242, 5.951], [9.248, 2.51, 13.949], [8.454, 5.959, 6.306], [6.791, 1.884, 11.046], [0.465, 6.341, 11.243], [3.007, 1.602, 15.977], [3.634, 6.554, 8.288], [2.22, 6.694, 6.124], [8.833, 2.73, 12.335], [1.938, 1.7, 7.039], [7.77, 4.581, 5.716], [6.352, 8.117, 6.21], [4.83, 7.526, 6.066], [7.778, 4.33, 10.273], [5.947, 0.54, 10.658], [3.236, 2.616, 14.728], [3.028, 2.708, 6.337], [8.904, 8.761, 9.066], [8.846, 5.375, 9.374], [8.655, 2.882, 7.233], [9.106, 2.08, 9.707], [4.068, 8.258, 13.121], [4.445, 1.461, 16.747], [2.646, 2.108, 10.714], [8.175, 2.719, 10.876], [7.491, 9.409, 8.594], [9.236, 10.458, 5.507], [0.541, 7.594, 8.024], [0.27, 9.338, 11.792], [6.641, 9.567, 5.478], [3.904, 3.24, 8.685], [10.012, 4.357, 9.056], [6.894, 9.926, 9.978], [6.643, 8.289, 7.793], [3.374, 6.698, 9.909], [2.066, 6.287, 15.654], [1.364, 9.941, 12.77], [7.672, 0.173, 7.585], [0.084, 7.675, 12.177], [0.144, 10.117, 7.792], [0.609, 8.67, 5.623], [5.844, 3.1, 6.922], [0.024, 8.908, 8.872], [0.727, 7.261, 6.424], [7.322, 1.73, 5.398], [7.246, 8.155, 15.872], [0.552, 5.043, 12.19], [1.773, 6.517, 10.316], [1.306, 0.767, 5.867], [0.179, 10.134, 6.162], [4.75, 8.56, 11.719], [0.671, 2.4, 7.84], [9.292, 9.89, 11.943], [3.73, 6.478, 6.69], [7.495, 7.1, 5.664], [4.844, 0.997, 9.628], [7.357, 3.101, 6.305], [4.778, 3.658, 20.038], [9.824, 0.399, 20.016], [7.42, 7.256, 25.174], [0.961, 3.911, 21.425], [10.045, 3.813, 19.985], [8.568, 2.007, 25.601], [9.758, 2.314, 17.715], [8.894, 3.758, 23.788], [5.1, 1.99, 22.008], [10.292, 8.969, 22.014], [3.318, 5.503, 25.599], [0.92, 3.754, 23.596], [0.881, 9.006, 25.554], [0.702, 0.207, 21.432], [6.345, 0.345, 21.495], [8.57, 9.005, 25.602], [6.248, 3.709, 21.396], [6.169, 3.759, 23.589], [1.483, 8.084, 18.398], [3.721, 5.406, 20.012], [0.794, 7.204, 21.522], [7.421, 3.756, 25.175], [3.324, 9.01, 25.598], [6.128, 9.008, 25.543], [4.76, 9.009, 24.068], [5.137, 5.444, 18.268], [10.012, 9.007, 24.079], [3.323, 2.007, 25.597], [9.034, 5.263, 17.991], [3.64, 3.756, 23.78], [2.161, 3.676, 19.79], [2.384, 6.242, 18.666], [2.176, 5.679, 21.442], [3.644, 7.257, 23.788], [7.588, 0.756, 18.561], [4.76, 2.009, 24.068], [7.423, 0.255, 25.175], [0.879, 2.008, 25.556], [10.011, 2.008, 24.08], [2.173, 3.755, 25.178], [3.75, 9.311, 20.36], [7.447, 5.511, 21.579], [8.893, 7.26, 23.783], [6.123, 5.507, 25.546], [2.173, 7.256, 25.179], [6.17, 7.255, 23.587], [0.922, 7.259, 23.594], [4.947, 5.513, 21.816], [3.643, 0.259, 23.781], [2.509, 0.518, 20.678], [3.203, 9.164, 18.398], [2.178, 0.256, 25.18], [2.182, 7.76, 16.44], [6.3, 7.259, 21.3], [5.142, 0.183, 19.862], [0.154, 2.068, 21.95], [0.083, 9.343, 17.824], [0.876, 5.511, 25.547], [6.533, 3.452, 16.524], [8.566, 5.509, 25.598], [4.757, 5.506, 24.07], [7.021, 4.947, 17.674], [6.127, 2.009, 25.542], [4.94, 9.05, 21.993], [10.134, 5.5, 21.883], [8.751, 2.059, 19.484], [7.354, 9.1, 21.067], [8.896, 0.256, 23.789], [0.922, 0.256, 23.599], [6.171, 0.256, 23.589], [8.82, 5.574, 20.05], [10.007, 5.51, 24.074], [0.601, 4.047, 17.922], [7.426, 3.909, 19.518], [4.98, 4.244, 13.174], [0.025, 0.702, 16.266], [1.575, 6.807, 14.218], [6.081, 7.631, 11.582], [5.818, 8.967, 15.786], [4.586, 7.456, 17.316], [8.645, 9.045, 19.114], [1.855, 8.532, 20.483], [8.84, 3.874, 14.69], [4.837, 4.051, 15.19], [6.065, 5.364, 11.769], [10.216, 7.188, 19.749], [8.023, 8.188, 12.342], [6.85, 6.616, 16.388], [2.124, 3.21, 12.592], [8.178, 8.108, 14.556], [7.979, 9.051, 17.026], [1.981, 2.251, 17.115], [8.574, 1.271, 14.837], [4.63, 7.409, 20.017], [7.416, 6.994, 19.502], [3.67, 1.923, 19.101], [7.984, 6.058, 12.7], [7.56, 1.956, 21.234], [6.766, 0.812, 16.451], [2.446, 8.874, 14.218], [2.316, 0.208, 15.542], [9.625, 5.866, 14.252]]}, "structure_after_r2SCAN": {"cell_angstrom": [10.5, 10.5, 31.0], "elements": "O O O O Si O Si O O O O O Si O O Si Si Si O Si Si O O O Si O Si O O Si O O O Si O O O O O Si Si O O Si O O O O O Si Si O O O O O O Si Si O Si O O O Si Si O O Si O O Si O O Hf Hf O O O O O O O O O Hf Hf O Hf O Hf Hf Hf Hf O O Hf O Hf O O O O O O O O Hf Hf O Hf Hf Hf O O O Hf O O O O O O Hf O Hf O O O O O O Hf Hf O O O Hf O O O O Hf Hf Sm O O Pm O O O Pm Sm O O Sm Sm O Sm O Pm O O O O O O Pm O O Pm Sm O Pm", "tags": "101100001101111010111001000011101101111100010001011101000000111001010010112112121122211212111222212212111212222211222221211211111212212111122212111111111111111111111111111111", "positions_angstrom": [[3.828, 8.244, 10.379], [8.443, 6.073, 7.94], [1.187, 5.753, 15.826], [5.38, 10.105, 11.827], [9.724, 2.888, 8.421], [2.887, 0.908, 8.125], [4.263, 3.494, 7.093], [10.034, 6.24, 5.93], [0.884, 9.271, 10.147], [0.401, 2.373, 13.897], [4.219, 4.968, 6.426], [9.59, 6.461, 10.326], [3.419, 1.843, 9.391], [4.209, 5.638, 10.745], [3.888, 6.103, 15.478], [7.697, 0.242, 5.951], [9.319, 2.834, 13.922], [8.454, 5.959, 6.306], [6.81, 1.94, 11.085], [0.503, 6.438, 11.204], [3.178, 1.934, 15.729], [3.634, 6.554, 8.288], [2.22, 6.694, 6.124], [8.827, 2.941, 12.332], [1.938, 1.7, 7.039], [7.77, 4.581, 5.716], [6.352, 8.117, 6.21], [4.83, 7.526, 6.066], [7.806, 4.371, 10.234], [5.962, 0.617, 10.668], [3.227, 2.986, 14.488], [3.028, 2.708, 6.337], [8.903, 8.778, 9.132], [8.876, 5.403, 9.361], [8.655, 2.882, 7.233], [9.111, 2.107, 9.728], [4.676, 7.946, 12.95], [4.706, 1.914, 16.358], [2.53, 2.174, 10.679], [8.185, 2.783, 10.879], [7.491, 9.409, 8.594], [9.236, 10.458, 5.507], [0.541, 7.594, 8.024], [0.504, 9.458, 11.732], [6.641, 9.567, 5.478], [3.904, 3.24, 8.685], [10.012, 4.357, 9.056], [6.961, 10.093, 9.937], [6.643, 8.289, 7.793], [3.39, 6.708, 9.905], [2.382, 6.686, 15.304], [1.757, 9.99, 12.546], [7.672, 0.173, 7.585], [0.128, 7.81, 12.087], [0.144, 10.117, 7.792], [0.609, 8.67, 5.623], [5.844, 3.1, 6.922], [0.024, 8.908, 8.872], [0.727, 7.261, 6.424], [7.322, 1.73, 5.398], [7.579, 8.601, 15.712], [0.597, 5.199, 12.237], [1.784, 6.557, 10.258], [1.306, 0.767, 5.867], [0.179, 10.134, 6.162], [5.011, 8.459, 11.48], [0.671, 2.4, 7.84], [9.608, 10.166, 11.946], [3.73, 6.478, 6.69], [7.495, 7.1, 5.664], [4.769, 1.041, 9.743], [7.357, 3.101, 6.305], [5.189, 4.041, 19.764], [10.287, 0.874, 19.758], [7.885, 7.722, 24.866], [1.396, 4.364, 21.121], [10.455, 4.235, 19.722], [9.033, 2.472, 25.294], [10.083, 2.627, 17.441], [9.359, 4.224, 23.481], [5.517, 2.439, 21.719], [10.761, 9.421, 21.696], [3.783, 5.969, 25.291], [1.385, 4.22, 23.288], [1.346, 9.472, 25.246], [1.183, 0.658, 21.127], [6.746, 0.824, 21.156], [9.034, 9.47, 25.294], [6.675, 4.156, 21.109], [6.634, 4.224, 23.281], [1.927, 8.492, 18.079], [4.171, 5.814, 19.706], [1.271, 7.655, 21.207], [7.885, 4.222, 24.867], [3.789, 9.476, 25.29], [6.593, 9.474, 25.235], [5.225, 9.474, 23.761], [5.512, 5.751, 17.947], [10.477, 9.473, 23.772], [3.788, 2.473, 25.29], [9.416, 5.673, 17.728], [4.104, 4.222, 23.473], [2.594, 4.096, 19.5], [2.865, 6.67, 18.336], [2.622, 6.124, 21.124], [4.109, 7.723, 23.481], [7.931, 1.15, 18.485], [5.224, 2.474, 23.76], [7.888, 0.721, 24.867], [1.344, 2.474, 25.249], [10.476, 2.474, 23.773], [2.638, 4.221, 24.871], [4.219, 9.736, 19.955], [7.888, 5.956, 21.325], [9.357, 7.726, 23.476], [6.588, 5.973, 25.238], [2.638, 7.722, 24.872], [6.635, 7.721, 23.279], [1.387, 7.725, 23.287], [5.383, 5.964, 21.508], [4.108, 0.725, 23.474], [2.941, 0.965, 20.267], [3.693, 9.504, 18.018], [2.643, 0.722, 24.872], [2.571, 8.139, 16.122], [6.734, 7.712, 21.013], [5.514, 0.706, 19.514], [0.634, 2.518, 21.658], [0.515, 9.747, 17.524], [1.34, 5.977, 25.239], [6.929, 3.656, 16.487], [9.031, 5.975, 25.29], [5.222, 5.972, 23.763], [7.419, 5.284, 17.43], [6.592, 2.475, 25.234], [5.324, 9.514, 21.661], [10.586, 5.968, 21.589], [9.161, 2.483, 19.241], [7.754, 9.566, 20.866], [9.361, 0.722, 23.481], [1.387, 0.722, 23.292], [6.636, 0.722, 23.281], [9.252, 6.017, 19.788], [10.472, 5.976, 23.766], [0.97, 4.42, 17.596], [7.846, 4.362, 19.281], [5.611, 4.121, 13.222], [0.218, 0.973, 15.998], [1.93, 7.248, 13.88], [6.347, 7.731, 10.958], [6.106, 9.35, 15.621], [4.893, 7.701, 16.994], [9.081, 9.492, 18.885], [2.324, 8.989, 20.161], [9.176, 4.263, 14.62], [5.079, 4.201, 15.193], [6.243, 5.489, 11.732], [10.72, 7.572, 19.431], [8.121, 8.502, 12.15], [7.215, 7.087, 16.31], [1.956, 3.269, 12.525], [8.53, 8.427, 14.426], [8.341, 9.642, 16.734], [2.311, 2.556, 16.979], [8.642, 1.634, 14.842], [5.114, 7.824, 19.659], [7.884, 7.462, 19.285], [4.015, 2.372, 18.812], [8.11, 6.374, 12.697], [7.992, 2.428, 21.015], [7.015, 1.192, 16.405], [3.127, 9.193, 13.953], [2.492, 0.547, 15.304], [9.846, 6.29, 14.12]]}, "notes_on_the_results": {"known_limit": "Where our DFT code holds a lanthanide's 4f shell in the core, it uses pslibrary's PAW files with an added f projector. That projector was set by agreement with VASP, so a repeat in VASP isn't wholly independent. "}, "run_times": ["melt and quench of 2 cells with the learned potential PET-MAD, 64 runs (174 atoms): 3,325 to 5,804 s each on 4 vCPUs (AMD EPYC, Intel Xeon).", "r²SCAN relaxation in our DFT code, 128 runs (174 atoms): 193 to 1,130 s each on 16 vCPUs (AMD EPYC, Intel Xeon).", "HSE06 single point in our DFT code, 4 runs (174 atoms): 570 to 1,102 s each on 16 vCPUs (AMD EPYC, Intel Xeon)."]}